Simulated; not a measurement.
{"material": "amorphous SiO₂/largely crystalline HfO₂ with an oxide layer of 75% Ti and 25% Ce", "family": "dipole layers between amorphous silica and largely crystalline hafnia", "design": {"dopant": "Ti", "codopant": "Ce", "share": 25}, "added_cations_1e14_per_cm2": {"Ce": 1.81, "Ti": 5.44}, "method": "Learned potentials made this structure. NEP89 quenched the two films, and PET-MAD relaxed them, and then, with every mass set to 25 u, melted the middle of the stack at 5000 K, held it at 3200 K for 4.5 ps, cooled it to 1400 K in 9 ps and then to 100 K, and relaxed it. r²SCAN at 500 eV (PAW, Γ point, dipole correction) then relaxed it for up to 12 steps, towards 0.12 eV/Å. Atoms tagged 0 stayed where the potentials put them, and those tagged 2 moved as one body. The undoped stacks' and crystalline oxides' values were calculated beforehand in the DFT code, with the same PAW files. A threshold shift is the vacuum step of a blank, which is the same stack with a layer of HfO₂, less this stack's.", "check_against_measurements": "This method missed its check: for six elements, differences between mean shifts were 0.32 V off, where 0.25 was allowed and predicting no change gives 0.44. That supports a large change's direction, and not its size. The other quantities are unchecked. No measured shift was compared for Ce. Measured with Ti alone, in other stacks: about +0.25 V for 1 nm of its oxide (Maeng et al., Applied Physics Letters 96, 082905, 2010).", "limits": "There is no silicon channel, gate metal or fixed charge, and the layer was put at the interface by hand. The potentials have no explicit long-range electrostatics. PET-MAD's energies favour large dipoles more than r²SCAN's do, so it probably exaggerates differences between layers. The slab's free faces can set its gap. The melt's height is fixed by an assumed volume for each oxide, which the added thickness mostly repeats.", "note": "This is one small glass. Its step scatters from glass to glass by 0.6 to 1.2 V, depending on the layer, so only the mean of many is a prediction. A state's shares are as the DFT code divides it among the atoms, and another division would give other shares.", "zero_of_the_shifts": "The blank only adds HfO₂ to HfO₂, which should shift nothing, yet its vacuum step lies 0.26 ± 0.05 V from that of the stack with no layer, for an unknown cause. So the zero of these shifts is unsure by about that much, and those from the blank were mostly more negative than the measured ones.", "threshold_shift_of_all_cells_V": {"mean": -0.278, "standard_error": 0.061, "cells": 122, "mean_from_the_stack_with_no_layer": -0.015}, "r2SCAN": {"vacuum_step_hafnia_less_silica_eV": -1.095, "slab_gap_eV": 1.931, "highest_filled_state_shares": {"Si": 0.0, "O": 0.93, "Hf": 0.03, "Ti": 0.01, "Ce": 0.02}, "lowest_empty_state_shares": {"Si": 0.0, "O": 0.03, "Hf": 0.0, "Ti": 0.0, "Ce": 0.96}, "threshold_shift_V": -0.431, "largest_force_left_eV_per_angstrom": 0.1, "dopants": {"Ce": {"effective_coordination_number": 4.1, "oxygen_bond_angstrom": 2.157, "share_of_its_oxygens_on_Si": 0.25, "share_of_its_oxygens_on_Hf": 0.38}, "Ti": {"effective_coordination_number": 4.3, "oxygen_bond_angstrom": 1.86, "share_of_its_oxygens_on_Si": 0.19, "share_of_its_oxygens_on_Hf": 0.57}}, "Si_O_Si_bridges": 44, "oxygens_on_one_Si": 8, "O_O_bonds": 0}, "structure_from_the_learned_potentials": {"cell_angstrom": [10.5, 10.5, 29.0], "elements": "Si Si O O Si O Si O Si Si O O O O O O Si O O Si O O Si O O O O O Si O O O O Si O O Si Si O O Si O Si Si O O Si Si O O O O O O Si O O O O O O O Si O O Si O Si Si O O Si O O O Hf Hf O Hf Hf O Hf Hf O O O O O O Hf O O O O O O O O O Hf Hf O O O Hf Hf O O O Hf O O O O Hf O Hf O O Hf Hf O Hf Hf Hf Hf O O O O O Hf O Hf O O O O O Hf O O O Hf O Ti Ti O O Ti Ti O O O O O O O Ti O O O Ce Ti O O O Ce", "tags": "101011110001111000100001101100000001100111100011101010011100011000010001112212221112122122111221222121121112122221211122121121211122221121211122111111111111111111111111", "positions_angstrom": [[0.99, 3.65, 11.751], [3.743, 7.962, 6.128], [0.26, 0.567, 15.316], [6.683, 7.696, 8.023], [9.926, 5.905, 11.493], [1.287, 7.873, 9.427], [4.261, 8.916, 11.247], [2.669, 5.555, 9.121], [7.82, 4.75, 7.181], [2.595, 2.684, 7.457], [5.491, 1.182, 6.294], [0.979, 0.688, 10.645], [7.005, 6.663, 13.229], [2.872, 9.656, 11.65], [5.337, 9.857, 10.45], [7.615, 5.301, 8.699], [2.109, 6.927, 8.437], [10.08, 1.79, 8.294], [6.568, 6.918, 10.514], [6.416, 6.373, 8.908], [4.412, 10.348, 8.256], [3.906, 3.559, 7.777], [4.159, 0.345, 6.72], [3.307, 3.307, 14.913], [3.727, 7.466, 10.752], [9.396, 4.462, 7.018], [4.946, 2.72, 12.68], [4.214, 1.619, 10.392], [6.806, 7.455, 6.411], [1.114, 6.364, 7.305], [6.284, 1.548, 8.791], [2.072, 2.208, 8.894], [2.573, 7.153, 5.276], [4.028, 4.717, 8.898], [5.128, 5.672, 8.245], [0.193, 3.114, 10.439], [10.165, 7.881, 9.439], [6.64, 1.864, 7.225], [7.368, 5.939, 6.156], [4.536, 4.195, 10.368], [1.537, 0.024, 12.056], [1.82, 5.52, 13.967], [9.573, 8.754, 12.004], [9.496, 8.738, 6.483], [3.752, 9.564, 5.828], [1.523, 3.654, 6.784], [4.094, 2.918, 11.328], [0.646, 1.852, 9.555], [6.944, 4.14, 13.952], [0.493, 5.216, 5.088], [2.547, 8.784, 16.79], [6.892, 3.44, 6.948], [2.577, 3.324, 11.746], [9.544, 8.254, 8.044], [1.056, 6.641, 5.713], [10.022, 7.243, 12.419], [9.666, 6.443, 9.983], [9.704, 9.047, 10.42], [3.296, 7.754, 7.692], [2.926, 1.389, 6.567], [8.011, 1.134, 6.828], [0.95, 5.286, 11.548], [6.505, 5.655, 14.379], [10.473, 7.84, 5.531], [5.292, 7.533, 5.796], [9.605, 1.288, 6.8], [10.063, 10.273, 6.418], [5.109, 0.633, 9.486], [0.107, 3.94, 6.08], [7.954, 8.522, 5.941], [10.096, 2.412, 5.691], [6.746, 7.686, 11.993], [5.81, 2.328, 20.321], [9.246, 4.594, 14.84], [1.816, 4.031, 22.095], [8.535, 0.53, 23.477], [7.079, 2.526, 17.57], [4.534, 7.536, 21.901], [3.289, 0.532, 23.486], [5.95, 2.282, 22.376], [5.858, 4.036, 18.23], [1.468, 5.809, 18.383], [1.92, 1.653, 15.117], [9.786, 4.034, 21.891], [8.168, 10.097, 16.215], [9.785, 0.533, 21.895], [4.585, 2.285, 23.853], [3.458, 1.974, 19.604], [4.534, 0.536, 21.899], [0.702, 5.782, 22.377], [8.335, 4.41, 17.656], [2.598, 7.254, 19.262], [7.819, 7.724, 18.057], [9.784, 7.533, 21.892], [1.815, 7.534, 22.096], [5.328, 8.389, 12.407], [9.833, 2.285, 23.851], [7.393, 9.283, 23.9], [7.392, 5.778, 23.906], [1.829, 2.322, 18.522], [5.95, 9.282, 22.378], [8.528, 2.284, 19.323], [0.37, 9.26, 20.294], [2.142, 2.282, 23.912], [9.304, 7.766, 19.64], [9.737, 0.656, 19.804], [3.313, 7.748, 14.017], [2.143, 9.283, 23.911], [0.514, 2.327, 20.298], [3.287, 7.532, 23.488], [7.064, 0.532, 22.085], [4.535, 4.04, 21.901], [1.814, 0.532, 22.098], [5.796, 9.209, 20.255], [0.702, 2.282, 22.38], [5.138, 6.984, 18.059], [6.9, 5.931, 18.01], [5.425, 5.784, 20.257], [9.834, 9.278, 23.851], [8.538, 7.528, 23.478], [9.458, 4.122, 19.77], [7.391, 2.28, 23.9], [4.914, 0.53, 19.743], [4.47, 7.669, 19.794], [0.701, 9.281, 22.38], [1.688, 9.13, 18.528], [7.065, 4.032, 22.086], [0.229, 7.614, 18.286], [4.864, 5.362, 14.233], [3.455, 9.63, 19.387], [7.061, 7.53, 22.093], [3.287, 4.032, 23.487], [9.833, 5.779, 23.848], [8.538, 4.029, 23.476], [0.419, 5.662, 20.187], [6.327, 0.714, 18.224], [4.584, 5.783, 23.863], [8.884, 4.78, 11.952], [2.141, 5.783, 23.907], [4.57, 3.898, 19.783], [8.492, 9.681, 19.288], [8.316, 5.864, 19.715], [4.586, 9.285, 23.857], [5.947, 5.78, 22.384], [0.228, 3.155, 13.063], [9.048, 0.926, 15.284], [7.17, 9.487, 17.555], [8.84, 2.276, 16.51], [2.791, 4.282, 18.908], [5.144, 3.337, 14.428], [8.867, 3.588, 13.412], [2.662, 1.469, 16.936], [0.507, 5.589, 16.524], [0.722, 0.508, 18.433], [0.195, 9.732, 12.655], [6.703, 6.095, 15.925], [5.956, 2.544, 15.845], [7.948, 8.791, 12.194], [9.829, 4.158, 16.476], [5.695, 9.096, 16.654], [0.319, 3.861, 18.29], [2.975, 5.81, 16.695], [3.211, 6.374, 12.605], [2.067, 4.771, 15.499], [8.501, 1.808, 13.773], [2.099, 0.951, 13.234], [0.905, 3.229, 15.833], [4.148, 7.686, 16.062]]}, "structure_after_r2SCAN": {"cell_angstrom": [10.5, 10.5, 29.0], "elements": "Si Si O O Si O Si O Si Si O O O O O O Si O O Si O O Si O O O O O Si O O O O Si O O Si Si O O Si O Si Si O O Si Si O O O O O O Si O O O O O O O Si O O Si O Si Si O O Si O O O Hf Hf O Hf Hf O Hf Hf O O O O O O Hf O O O O O O O O O Hf Hf O O O Hf Hf O O O Hf O O O O Hf O Hf O O Hf Hf O Hf Hf Hf Hf O O O O O Hf O Hf O O O O O Hf O O O Hf O Ti Ti O O Ti Ti O O O O O O O Ti O O O Ce Ti O O O Ce", "tags": "101011110001111000100001101100000001100111100011101010011100011000010001112212221112122122111221222121121112122221211122121121211122221121211122111111111111111111111111", "positions_angstrom": [[0.874, 3.493, 11.824], [3.743, 7.962, 6.128], [-0.251, 0.703, 15.037], [6.683, 7.696, 8.023], [9.788, 5.763, 11.361], [1.266, 7.825, 9.467], [4.314, 8.917, 11.241], [2.668, 5.559, 9.14], [7.82, 4.75, 7.181], [2.595, 2.684, 7.457], [5.491, 1.182, 6.294], [0.974, 0.454, 10.463], [6.906, 6.595, 13.158], [2.936, 9.69, 11.555], [5.394, 9.864, 10.439], [7.615, 5.301, 8.699], [2.109, 6.927, 8.437], [10.08, 1.79, 8.294], [6.586, 6.939, 10.503], [6.416, 6.373, 8.908], [4.412, 10.348, 8.256], [3.906, 3.559, 7.777], [4.159, 0.345, 6.72], [2.84, 3.458, 14.702], [3.796, 7.488, 10.674], [9.396, 4.462, 7.018], [4.785, 2.637, 12.639], [4.168, 1.6, 10.329], [6.806, 7.455, 6.411], [1.114, 6.364, 7.305], [6.284, 1.548, 8.791], [2.072, 2.208, 8.894], [2.573, 7.153, 5.276], [4.028, 4.717, 8.898], [5.128, 5.672, 8.245], [0.096, 2.827, 10.575], [10.136, 7.816, 9.423], [6.64, 1.864, 7.225], [7.368, 5.939, 6.156], [4.488, 4.179, 10.374], [1.523, -0.101, 11.92], [1.502, 5.748, 13.804], [9.538, 8.627, 11.997], [9.496, 8.738, 6.483], [3.752, 9.564, 5.828], [1.523, 3.654, 6.784], [3.991, 2.879, 11.267], [0.653, 1.742, 9.533], [6.651, 4.153, 13.931], [0.493, 5.216, 5.088], [1.925, 8.842, 16.433], [6.892, 3.44, 6.948], [2.483, 3.3, 11.682], [9.544, 8.254, 8.044], [1.056, 6.641, 5.713], [9.874, 7.067, 12.323], [9.657, 6.34, 9.859], [9.579, 8.922, 10.415], [3.296, 7.754, 7.692], [2.926, 1.389, 6.567], [8.011, 1.134, 6.828], [0.779, 5.098, 11.456], [6.148, 5.683, 14.233], [10.473, 7.84, 5.531], [5.292, 7.533, 5.796], [9.605, 1.288, 6.8], [10.063, 10.273, 6.418], [5.12, 0.623, 9.478], [0.107, 3.94, 6.08], [7.954, 8.522, 5.941], [10.096, 2.412, 5.691], [6.727, 7.698, 11.991], [5.166, 2.494, 20.013], [9.022, 4.673, 14.595], [1.164, 4.208, 21.787], [7.884, 0.707, 23.169], [6.53, 2.664, 17.402], [3.883, 7.712, 21.594], [2.637, 0.709, 23.179], [5.298, 2.458, 22.068], [5.246, 4.167, 17.946], [0.849, 5.999, 18.158], [1.398, 1.821, 14.788], [9.135, 4.211, 21.583], [7.676, 10.2, 16.002], [9.134, 0.71, 21.587], [3.933, 2.462, 23.545], [2.855, 2.156, 19.141], [3.883, 0.712, 21.591], [0.051, 5.959, 22.069], [7.743, 4.577, 17.419], [1.956, 7.46, 18.979], [7.221, 7.863, 17.81], [9.132, 7.71, 21.584], [1.164, 7.711, 21.789], [5.36, 8.457, 12.418], [9.182, 2.461, 23.543], [6.742, 9.46, 23.593], [6.741, 5.955, 23.598], [1.2, 2.48, 18.038], [5.298, 9.459, 22.071], [7.904, 2.445, 19.078], [-0.228, 9.452, 19.973], [1.491, 2.459, 23.604], [8.71, 7.935, 19.352], [9.162, 0.816, 19.508], [3.106, 7.833, 13.585], [1.492, 9.46, 23.603], [-0.086, 2.469, 19.979], [2.636, 7.709, 23.18], [6.413, 0.709, 21.777], [3.883, 4.216, 21.593], [1.163, 0.709, 21.79], [5.154, 9.391, 19.956], [0.05, 2.458, 22.072], [4.547, 7.231, 17.777], [6.242, 6.082, 17.875], [4.823, 5.954, 19.907], [9.182, 9.455, 23.543], [7.887, 7.705, 23.17], [8.792, 4.3, 19.527], [6.74, 2.456, 23.592], [4.276, 0.705, 19.417], [3.824, 7.875, 19.492], [0.05, 9.458, 22.072], [1.074, 9.319, 18.141], [6.414, 4.209, 21.778], [-0.396, 7.811, 17.968], [4.552, 5.376, 13.859], [2.84, 9.801, 19.012], [6.41, 7.707, 21.785], [2.636, 4.209, 23.18], [9.182, 5.956, 23.54], [7.886, 4.206, 23.168], [-0.251, 5.902, 19.909], [5.755, 0.843, 17.965], [3.933, 5.96, 23.555], [8.708, 4.64, 11.747], [1.49, 5.96, 23.6], [3.91, 4.044, 19.468], [7.887, 9.844, 19.019], [7.661, 6.028, 19.496], [3.935, 9.461, 23.549], [5.296, 5.956, 22.076], [0.209, 3.107, 13.228], [8.547, 1.029, 15.086], [6.603, 9.623, 17.303], [8.318, 2.43, 16.274], [2.147, 4.468, 18.609], [4.666, 3.391, 14.303], [8.421, 3.639, 13.286], [2.131, 1.442, 16.582], [0.004, 5.735, 16.295], [0.085, 0.686, 18.071], [0.28, 9.502, 12.559], [6.121, 6.175, 15.761], [5.461, 2.563, 15.664], [7.945, 8.768, 12.293], [9.297, 4.255, 16.331], [5.157, 9.263, 16.329], [-0.337, 4.084, 18.106], [2.518, 5.949, 16.438], [2.906, 6.319, 12.324], [1.553, 4.939, 15.339], [8.155, 1.856, 13.483], [1.927, 0.926, 13.073], [0.526, 3.307, 15.997], [3.619, 7.866, 15.738]]}, "run_times": ["melt and quench of 2 cells with the learned potential PET-MAD, 64 runs (168 atoms): 2,931 to 5,860 s each on 4 vCPUs (AMD EPYC).", "r²SCAN relaxation, 128 runs (168 atoms): 215 to 11,271 s each on 16 vCPUs (AMD EPYC, Intel Xeon).", "HSE06 single point, 4 runs (168 atoms): 455 to 694 s each on 16 vCPUs (AMD EPYC)."]}